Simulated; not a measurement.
{"material": "amorphous W₃₃Ti₁₆Te₅₁ oxide", "family": "optical oxide films and glasses", "design": {"base": "Te", "second": "Ti", "second_percent": 16, "third": "W", "third_percent": 33, "fourth": null, "fourth_percent": 0}, "nominal_atomic_percent": {"O": 69.97, "Te": 15.32, "Ti": 4.8, "W": 9.91}, "method": "One cell of this glass, which learned potentials quenched from the melt and DFT then relaxed. One cell's values scatter about the glass's. Springs kept the hot anions from pairing. So fast a quench leaves more disorder than a real glass has, and the composition may really crystallise or unmix. VASP then calculated the cells in r²SCAN+rVV10 at one k-point, without spin. A cell counts as relaxed if no force is over 0.15 eV/Å. A learned potential proposes how the ions follow a strain or a field, and directions in which it slides are pinned. That can leave one cell's modulus a fifth too high. The moduli are Voigt's averages, an upper bound. Neighbours are counted within 1.32 times the cation's usual distance to its three nearest anions, and their means are over the cations. The mean bond length averages each kind of bond's median. The formation energy is from the elements' crystals and molecules, whose runs had their own cutoff and k-meshes, with no correction. The electrons' responses are plain r²SCAN's. The spectrum is of independent electrons on a finer mesh, with the empty bands raised by HSE06's shift. Tauc's line is fitted where α is 30,000 to 200,000 per cm, and no gap is given where it ends well below the cells' lowest transitions. The index is at 633 nm, from ε∞ in a finite field, with that spectrum's dispersion.", "check_against_measurements": {"summary": "Against measurements on dense films and bulk glasses of oxides and oxynitrides, this method's mean error, and its root-mean-square error in a change, were: density 1% low and 5% (45 cases); Young's modulus 18% low and 21% (29 cases); index 1% high and 3% (34 cases); dielectric constant κ 3% low and 37% (76 cases); Tauc gap 13% low and 23% (31 cases, and 1 with no value). Over amorphous materials of all sorts, they were 1% high and 2% for 50 bond lengths, and 1% high and 13% for 53 coordination numbers. No formation energy or thermal conductivity was compared.", "properties": {"density": {"bar": "met", "least_change_taken_as_resolved": "12%"}, "Young's modulus": {"bar": "missed, with an error in a change of 21% (23% among films), against a bar of 11% and 64% for predicting no change", "least_change_taken_as_resolved": "26%"}, "refractive index": {"bar": "missed, with an error in a change of 4.1% among films, against a bar of 3.5% and 19% for predicting no change", "least_change_taken_as_resolved": "7%"}, "dielectric constant κ": {"bar": "missed, with an error in a change of 37% (45% among films), against a bar of 15% and 90% for predicting no change", "least_change_taken_as_resolved": "57%"}, "Tauc gap": {"bar": "missed, with an error in a change of 23%, against a bar of 9% and 39% for predicting no change", "least_change_taken_as_resolved": "26%"}, "mean bond length": {"bar": "missed, with an error in a change of 2.7% among films, against a bar of 2% and 22% for predicting no change", "least_change_taken_as_resolved": "4%"}, "mean coordination number": {"bar": "missed, with an error in a change of 13% (15% among films), against a bar of 10% and 69% for predicting no change", "least_change_taken_as_resolved": "17%"}}}, "atoms_in_the_cell": {"O": 70, "Te": 15, "Ti": 5, "W": 10}, "density_g_per_cm3": 5.548, "youngs_modulus_gpa": 54.765, "mean_coordination": 4.833, "mean_bond_length_angstrom": 1.917, "formation_energy_ev_per_atom": -1.874, "static_dielectric_constant": 25.888, "refractive_index": 2.151, "tauc_gap_ev": 3.527, "bulk_modulus_gpa": 43.164, "shear_modulus_gpa": 21.251, "electronic_dielectric_constant": 4.347, "hse06_gap_between_levels_at_gamma_ev": 3.547, "failures": [], "structure_from_the_learned_potential": {"cubic_cell_side_angstrom": 11.542, "positions_angstrom": {"O": [[2.921, 1.533, 3.243], [8.505, 2.969, 7.07], [7.879, 2.729, 2.692], [7.091, 3.138, 0.121], [6.092, 0.934, 1.721], [8.888, 5.75, 0.425], [11.482, 10.508, 1.526], [10.317, 9.72, 8.297], [1.38, 9.65, 7.622], [8.991, 3.964, 9.893], [0.582, 2.426, 4.549], [6.215, 7.441, 0.949], [2.998, 7.342, 4.368], [1.551, 0.755, 6.484], [7.267, 4.596, 4.696], [1.444, 3.533, 2.175], [10.996, 6.932, 7.716], [0.824, 11.418, 3.896], [4.551, 2.964, 0.773], [8.225, 7.929, 7.375], [8.78, 10.879, 1.648], [2.866, 2.982, 5.681], [11.24, 5.949, 10.303], [0.239, 7.308, 5.249], [3.818, 11.207, 1.161], [9.315, 1.714, 0.275], [4.565, 0.968, 10.389], [7.129, 0.518, 10.861], [7.708, 9.846, 9.377], [0.503, 8.472, 10.096], [2.261, 1.94, 11.349], [10.698, 1.243, 6.983], [5.674, 9.123, 7.673], [2.068, 4.416, 11.242], [10.098, 10.829, 10.789], [6.607, 9.529, 2.484], [6.123, 4.983, 2.044], [10.729, 4.476, 6.436], [4.268, 0.58, 5.831], [3.239, 10.278, 3.567], [3.65, 11.236, 7.98], [9.295, 1.464, 9.192], [1.709, 5.501, 7.416], [1.243, 5.023, 4.743], [6.471, 0.246, 7.323], [10.544, 9.179, 3.528], [11.118, 10.627, 5.914], [1.744, 6.992, 0.737], [5.89, 10.323, 4.914], [8.356, 9.701, 4.847], [2.928, 2.239, 8.473], [3.668, 9.267, 5.966], [8.7, 7.909, 1.988], [10.921, 6.528, 2.577], [1.013, 0.056, 9.213], [7.248, 1.819, 5.292], [9.805, 0.991, 4.244], [3.335, 4.779, 3.37], [6.865, 2.442, 9.0], [8.983, 6.925, 4.512], [10.855, 4.189, 1.108], [5.181, 2.716, 6.966], [6.422, 7.117, 9.741], [1.443, 8.533, 2.728], [5.768, 9.859, 11.499], [9.225, 7.751, 10.006], [11.38, 3.219, 10.532], [4.162, 6.15, 11.015], [5.262, 3.071, 3.563], [0.081, 1.428, 1.12]], "Te": [[9.058, 6.198, 2.665], [8.439, 3.062, 4.433], [2.118, 6.226, 10.683], [7.286, 10.824, 3.762], [1.914, 6.13, 3.284], [2.192, 9.12, 4.744], [2.413, 10.33, 9.078], [9.873, 8.49, 5.191], [7.361, 9.044, 0.764], [11.309, 8.522, 1.865], [2.347, 11.466, 2.321], [6.013, 5.997, 11.295], [3.839, 2.714, 10.528], [5.489, 4.928, 3.837], [10.113, 2.779, 8.08]], "Ti": [[5.35, 0.041, 0.276], [6.078, 2.748, 1.831], [4.935, 10.447, 6.462], [11.489, 10.991, 7.662], [2.236, 3.086, 3.868]], "W": [[0.375, 5.782, 6.366], [7.084, 8.465, 8.584], [6.736, 1.966, 7.197], [7.958, 2.011, 10.547], [0.832, 2.964, 0.528], [11.372, 0.817, 5.015], [3.107, 1.601, 6.81], [10.12, 4.795, 11.072], [10.153, 0.057, 0.758], [10.659, 8.102, 9.083]]}}, "structure_relaxed_by_dft": {"cubic_cell_side_angstrom": 11.523, "positions_angstrom": {"O": [[2.86, 1.618, 3.235], [8.183, 3.513, 6.93], [7.895, 2.574, 2.715], [7.216, 3.032, 0.23], [6.076, 0.688, 2.069], [8.582, 5.77, 0.449], [11.225, 10.689, 1.851], [10.835, 9.515, 8.489], [1.941, 9.585, 7.866], [8.667, 3.929, 9.879], [0.511, 2.314, 4.467], [6.108, 7.321, 0.946], [3.119, 7.397, 4.065], [1.485, 0.814, 6.774], [7.165, 4.595, 4.466], [1.298, 3.586, 2.145], [11.151, 6.845, 7.822], [1.034, 11.3, 4.251], [4.808, 2.169, 0.551], [8.293, 8.006, 7.187], [8.582, 10.985, 1.348], [2.815, 2.962, 5.652], [10.735, 5.932, 10.225], [0.501, 7.306, 5.439], [3.552, 11.2, 1.157], [9.356, 1.447, 11.055], [4.11, 0.617, 10.301], [6.779, 0.586, 10.812], [7.823, 10.028, 9.245], [0.582, 8.024, 10.488], [2.224, 2.332, 11.214], [10.315, 1.801, 6.474], [5.826, 9.163, 7.659], [1.719, 4.945, 11.415], [10.343, 10.406, 10.875], [6.581, 9.46, 2.563], [5.964, 4.776, 1.68], [10.678, 4.518, 6.546], [4.045, 0.478, 5.672], [3.252, 10.226, 3.472], [3.91, 11.327, 7.899], [8.477, 1.621, 8.52], [1.95, 5.527, 7.309], [1.211, 4.872, 4.713], [6.497, 0.257, 7.23], [10.479, 9.164, 3.775], [11.035, 10.773, 6.272], [3.066, 6.921, 1.301], [5.905, 10.542, 4.828], [8.176, 9.523, 4.969], [3.022, 2.272, 8.498], [3.838, 9.17, 5.882], [8.536, 7.882, 2.229], [10.861, 6.619, 2.569], [1.396, 0.005, 9.43], [7.328, 1.786, 5.327], [9.874, 0.637, 4.039], [3.331, 4.847, 3.186], [6.313, 2.569, 9.1], [9.085, 6.827, 4.715], [10.6, 4.146, 1.114], [5.149, 2.53, 6.873], [6.46, 7.336, 9.81], [1.295, 8.491, 2.61], [5.662, 9.899, 0.133], [9.074, 7.828, 9.766], [11.253, 3.381, 10.443], [4.415, 5.609, 10.85], [5.233, 3.115, 3.412], [11.506, 1.5, 0.905]], "Te": [[9.057, 6.216, 2.846], [8.367, 3.118, 4.453], [2.67, 6.456, 11.022], [7.36, 10.792, 3.721], [2.03, 6.323, 2.897], [2.341, 9.091, 4.724], [3.029, 10.573, 9.372], [9.699, 8.498, 5.463], [7.188, 8.98, 0.801], [11.031, 8.684, 2.03], [2.187, 0.013, 2.493], [6.314, 5.889, 11.231], [3.91, 2.542, 10.28], [5.366, 4.991, 3.488], [9.875, 3.111, 7.749]], "Ti": [[5.154, 0.133, 0.55], [6.178, 2.548, 1.866], [5.036, 10.438, 6.432], [0.578, 10.7, 7.862], [1.976, 3.175, 3.87]], "W": [[0.592, 5.706, 6.266], [7.298, 8.538, 8.581], [6.788, 1.986, 7.256], [7.71, 1.987, 10.343], [0.701, 3.098, 0.454], [11.234, 0.72, 5.115], [3.144, 1.607, 6.756], [9.791, 4.736, 11.067], [10.109, 0.022, 0.599], [10.8, 7.848, 9.272]]}}, "run_times": ["melt and quench on the learned potential PET-MAD-S 1.6 (with VASP's single points, to correct its pressure), 6 runs (100 to 103 atoms): 8,023 to 23,661 s each on 4 vCPUs (AMD EPYC).", "r²SCAN+rVV10 relaxation in VASP, 6 runs (100 to 103 atoms): 760 to 3,988 s each on 16 vCPUs (AMD EPYC, Intel Xeon).", "r²SCAN response to a field in VASP, 4 runs (100 to 103 atoms): 1,231 to 2,581 s each on 16 vCPUs (AMD EPYC, Intel Xeon).", "r²SCAN+rVV10 force constants in VASP, 4 runs (100 to 103 atoms): 506 to 927 s each on 16 vCPUs (AMD EPYC).", "r²SCAN+rVV10 elastic constants in VASP, 6 runs (100 to 103 atoms): 793 to 1,285 s each on 16 vCPUs (AMD EPYC, Intel Xeon).", "HSE06 levels in VASP, 4 runs (100 to 103 atoms): 298 to 370 s each on 16 vCPUs (AMD EPYC, Intel Xeon).", "r²SCAN optical spectrum in VASP, 4 runs (100 to 103 atoms): 464 to 681 s each on 16 vCPUs (AMD EPYC, Intel Xeon)."]}